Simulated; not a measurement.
{"series": "Oxygen vacancies in amorphous In–Ga–Sn–Zn oxide (In:Ga:Sn:Zn = 2:1:1:2)", "what_changes": "the site, named by the metals about the O that was taken out", "about": "These values are gathered from the members' own records, and the series may have further members that aren't given here. A pair of members is compared in the methods that have both. The methods disagree on it if two put it in opposite orders, each by more than any stated margin, and it's otherwise too close to tell if one is within that margin. Signs are counted likewise. A percentage is null where the mean size is within the margin. Agreement between methods doesn't show that they're right.", "quantities": [{"quantity": "the level (+2/0) from the conduction edge, in eV", "methods_and_checks": ["Plane-wave PAW DFT, in periodic amorphous cells of 52 to 72 metal atoms that a learned potential quenched and r²SCAN relaxed. r²SCAN found the structures, and the hybrids are single points there. DD-PBE0 has 1/ε∞ of exact exchange, and HISS is a double range-separated hybrid. \"HSE06, relaxed\" is no single point, but has each structure converged again in HSE06. At each charge DFT relaxed starting structures about the site, and for a full shell that stayed there a learned potential proposed more. The lowest form at the site was taken, which needn't be the lowest in the cell. Where hops were searched, it then settled, step by step, into any lower minimum that it reaches with its electrons kept, either over less than 0.2 eV or, if that minimum is no hop away, by a way no higher than its lowest hop. Values are for the settled form unless they say otherwise. A vacancy lies at that O site of the perfect film which is left over when all O are matched to those by the least movement, so it can move while trapped electrons stay on some of the same metals. An ionised one often settles at another site, and its main level then includes that move. Annealing, which wasn't done, would let an ionised one find lower sites and the glass close up further about it, and so raise its levels. Where no other start held two electrons, some moved metals or an O by 1 to 3 Å to make room for them, and how fast such a form arises is unknown. A formation energy has the Fermi level at the conduction edge, counts O from ½O₂ and H from ½H₂ at rest, and has Kumagai and Oba's correction for a charge's images. A level (q/q′) is the Fermi level at which those charges tie. Levels are counted from the same method's conduction edge in the perfect cell, with its atoms at rest, so a negative one is in the gap and a positive one in the band. A site that has no such form, as one that traps nothing, has no value. A random sample of defects was repeated, across some tens of amorphous oxides of In or Sn with various other cations. From each method's conduction edge, 136 levels lay on average 0.53 eV higher in r²SCAN than in the RPA with G₀W₀'s edge, and 0.38 higher in HSE06 (20 and 14% of G₀W₀'s gap). DD-PBE0's and HISS's differed from the RPA's by 2 and 4% of it (root mean squares), though their gaps are 19 and 23% wider. None of those was a one-electron level, or that of a hydroxyl's own search. Shallow forms may ionise in a larger cell. Nothing that this method gives for defects in this film has been checked against measurements. Against six measured amorphous oxides with Sn or Mg, HSE06's gaps were on average 31% too narrow, and HISS's and DD-PBE0's 12 and 15% off (root mean squares). What follows is of the same method in oxides of In, Ga and Zn alone. We found no measured thermodynamic level or formation energy of this defect in an amorphous film, so those and their trends with composition are unchecked. In crystalline ZnO, each method makes the vacancy deep, with no stable +1 charge, as is observed. Its filled level's depth there was 32% (1.0 eV) less than its absorption peak's energy in HSE06, which misses our bar of 0.8 eV, and 9 to 11% less in DD-PBE0 and HISS. With no bar set, 53 neutral vacancies' filled levels in amorphous InGaZnO₄ were compared with the mean optical depths of states in two sorts of transistor, which were put down to vacancies only by comparison with DFT. On average HSE06's were 17 and 31% too shallow, DD-PBE0's 36 and 13% too deep, and HISS's within 15%. HSE06's gap of amorphous InGaZnO₄ is 21% under measured ones, and DD-PBE0's and HISS's are 8 to 9% over."], "members": [{"member": "cell 1, site 104 (InGaZn2)", "r²SCAN": 0.96, "HSE06": 0.79, "DD-PBE0": 0.45, "HISS": 0.41, "HSE06, relaxed": 0.77}, {"member": "cell 1, site 135 (InSn2Zn)", "HSE06": 0.7, "DD-PBE0": 0.36, "HISS": 0.39, "HSE06, relaxed": 0.67}, {"member": "cell 1, site 73 (In2GaZn)", "r²SCAN": -0.01, "HSE06": -0.13, "DD-PBE0": -0.47, "HISS": -0.4, "HSE06, relaxed": -0.18}, {"member": "cell 1, site 90 (In2Zn)", "r²SCAN": 0.22, "HSE06": 0.05, "DD-PBE0": -0.28, "HISS": -0.27, "HSE06, relaxed": 0.02}, {"member": "cell 2, site 132 (InGaZn2)", "r²SCAN": 0.64, "HSE06": 0.51, "DD-PBE0": 0.18, "HISS": 0.25, "HSE06, relaxed": 0.47}, {"member": "cell 2, site 144 (In3)", "r²SCAN": 0.37, "HSE06": 0.17, "DD-PBE0": -0.17, "HISS": -0.2, "HSE06, relaxed": 0.14}, {"member": "cell 2, site 72 (GaSnZn)", "r²SCAN": 0.45, "HSE06": 0.28, "DD-PBE0": -0.06, "HISS": -0.08, "HSE06, relaxed": 0.24}, {"member": "cell 2, site 86 (In2Ga)", "r²SCAN": -0.44, "HSE06": -0.67, "DD-PBE0": -1.01, "HISS": -1.09, "HSE06, relaxed": -0.7}, {"member": "cell 3, site 115 (InGaZn2)", "r²SCAN": 0.72, "HSE06": 0.61, "DD-PBE0": 0.28, "HISS": 0.3, "HSE06, relaxed": 0.57}, {"member": "cell 3, site 72 (Sn2Zn)", "r²SCAN": 0.37, "HSE06": 0.04, "DD-PBE0": -0.31, "HISS": -0.53, "HSE06, relaxed": 0.02}, {"member": "cell 3, site 74 (In3Sn)", "r²SCAN": 0.59, "HSE06": 0.35, "DD-PBE0": 0.01, "HISS": -0.02, "HSE06, relaxed": 0.3}, {"member": "cell 3, site 78 (GaSnZn)", "note": "Its defect led to a lower form of the cell.", "r²SCAN": 0.01, "HSE06": -0.09, "DD-PBE0": -0.43, "HISS": -0.42}, {"member": "cell 4, site 111 (InGa2Zn)", "r²SCAN": 0.68, "HSE06": 0.52, "DD-PBE0": 0.18, "HISS": 0.2, "HSE06, relaxed": 0.5}, {"member": "cell 4, site 119 (In2GaZn)", "r²SCAN": 0.79, "HSE06": 0.55, "DD-PBE0": 0.22, "HISS": 0.21, "HSE06, relaxed": 0.52}, {"member": "cell 4, site 139 (In2Sn2)", "r²SCAN": 0.69, "HSE06": 0.3, "DD-PBE0": -0.06, "HISS": -0.3, "HSE06, relaxed": 0.27}, {"member": "cell 4, site 74 (In2GaZn)", "note": "Its trapped form is shallow in r²SCAN.", "r²SCAN": 0.94, "HSE06": 0.79, "DD-PBE0": 0.46, "HISS": 0.53, "HSE06, relaxed": 0.78}, {"member": "cell 5, site 130 (InZn3)", "r²SCAN": 0.73, "HSE06": 0.6, "DD-PBE0": 0.27, "HISS": 0.36, "HSE06, relaxed": 0.55}, {"member": "cell 5, site 68 (InGaSn)", "r²SCAN": 0.3, "HSE06": 0.17, "DD-PBE0": -0.16, "HISS": -0.08, "HSE06, relaxed": 0.13}, {"member": "cell 5, site 90 (InSn2)", "r²SCAN": 1.07, "HSE06": 1.02, "DD-PBE0": 0.7, "HISS": 0.99}, {"member": "cell 5, site 96 (In3Sn)", "note": "Its defect led to a lower form of the cell.", "r²SCAN": 1.07, "HSE06": 0.91, "DD-PBE0": 0.59, "HISS": 0.68, "HSE06, relaxed": 0.87}, {"member": "cell 6, site 137 (In2Sn)", "note": "Its trapped form is shallow in r²SCAN.", "r²SCAN": 0.59, "HSE06": 0.41, "DD-PBE0": 0.09, "HISS": 0.16, "HSE06, relaxed": 0.36}, {"member": "cell 6, site 66 (GaSn2Zn)", "r²SCAN": 0.63, "HSE06": 0.52, "DD-PBE0": 0.19, "HISS": 0.32, "HSE06, relaxed": 0.47}, {"member": "cell 6, site 74 (In2SnZn)", "r²SCAN": 0.43, "HSE06": 0.18, "DD-PBE0": -0.16, "HISS": -0.21, "HSE06, relaxed": 0.14}, {"member": "cell 6, site 81 (InGaZn)", "r²SCAN": 0.69, "HSE06": 0.45, "DD-PBE0": 0.11, "HISS": 0.05, "HSE06, relaxed": 0.4}]}, {"quantity": "the level (+2/0) from the conduction edge once each charge has made the most downhill of its lowest few hops, if any, in eV", "methods_and_checks": ["Plane-wave PAW DFT, in periodic amorphous cells of 52 to 72 metal atoms that a learned potential quenched and r²SCAN relaxed. r²SCAN found the structures, and the hybrids are single points there. DD-PBE0 has 1/ε∞ of exact exchange, and HISS is a double range-separated hybrid. \"HSE06, relaxed\" is no single point, but has each structure converged again in HSE06. At each charge DFT relaxed starting structures about the site, and for a full shell that stayed there a learned potential proposed more. The lowest form at the site was taken, which needn't be the lowest in the cell. Where hops were searched, it then settled, step by step, into any lower minimum that it reaches with its electrons kept, either over less than 0.2 eV or, if that minimum is no hop away, by a way no higher than its lowest hop. Values are for the settled form unless they say otherwise. A vacancy lies at that O site of the perfect film which is left over when all O are matched to those by the least movement, so it can move while trapped electrons stay on some of the same metals. An ionised one often settles at another site, and its main level then includes that move. Annealing, which wasn't done, would let an ionised one find lower sites and the glass close up further about it, and so raise its levels. Where no other start held two electrons, some moved metals or an O by 1 to 3 Å to make room for them, and how fast such a form arises is unknown. A formation energy has the Fermi level at the conduction edge, counts O from ½O₂ and H from ½H₂ at rest, and has Kumagai and Oba's correction for a charge's images. A level (q/q′) is the Fermi level at which those charges tie. Levels are counted from the same method's conduction edge in the perfect cell, with its atoms at rest, so a negative one is in the gap and a positive one in the band. A site that has no such form, as one that traps nothing, has no value. A random sample of defects was repeated, across some tens of amorphous oxides of In or Sn with various other cations. From each method's conduction edge, 136 levels lay on average 0.53 eV higher in r²SCAN than in the RPA with G₀W₀'s edge, and 0.38 higher in HSE06 (20 and 14% of G₀W₀'s gap). DD-PBE0's and HISS's differed from the RPA's by 2 and 4% of it (root mean squares), though their gaps are 19 and 23% wider. None of those was a one-electron level, or that of a hydroxyl's own search. Shallow forms may ionise in a larger cell. Nothing that this method gives for defects in this film has been checked against measurements. Against six measured amorphous oxides with Sn or Mg, HSE06's gaps were on average 31% too narrow, and HISS's and DD-PBE0's 12 and 15% off (root mean squares). What follows is of the same method in oxides of In, Ga and Zn alone. We found no measured thermodynamic level or formation energy of this defect in an amorphous film, so those and their trends with composition are unchecked. In crystalline ZnO, each method makes the vacancy deep, with no stable +1 charge, as is observed. Its filled level's depth there was 32% (1.0 eV) less than its absorption peak's energy in HSE06, which misses our bar of 0.8 eV, and 9 to 11% less in DD-PBE0 and HISS. With no bar set, 53 neutral vacancies' filled levels in amorphous InGaZnO₄ were compared with the mean optical depths of states in two sorts of transistor, which were put down to vacancies only by comparison with DFT. On average HSE06's were 17 and 31% too shallow, DD-PBE0's 36 and 13% too deep, and HISS's within 15%. HSE06's gap of amorphous InGaZnO₄ is 21% under measured ones, and DD-PBE0's and HISS's are 8 to 9% over."], "members": [{"member": "cell 1, site 104 (InGaZn2)", "r²SCAN": 0.96, "HSE06": 0.79, "DD-PBE0": 0.45, "HISS": 0.41, "HSE06, relaxed": 0.77}, {"member": "cell 1, site 135 (InSn2Zn)", "HSE06": 0.7, "DD-PBE0": 0.36, "HISS": 0.39, "HSE06, relaxed": 0.67}, {"member": "cell 1, site 73 (In2GaZn)", "r²SCAN": 0.97, "HSE06": 0.82, "DD-PBE0": 0.49, "HISS": 0.55, "HSE06, relaxed": 0.78}, {"member": "cell 1, site 90 (In2Zn)", "r²SCAN": 0.67, "HSE06": 0.46, "DD-PBE0": 0.12, "HISS": 0.07, "HSE06, relaxed": 0.42}, {"member": "cell 2, site 132 (InGaZn2)", "r²SCAN": 1.27, "HSE06": 1.12, "DD-PBE0": 0.79, "HISS": 0.82, "HSE06, relaxed": 1.08}, {"member": "cell 2, site 144 (In3)", "r²SCAN": 0.75, "HSE06": 0.61, "DD-PBE0": 0.28, "HISS": 0.35, "HSE06, relaxed": 0.58}, {"member": "cell 2, site 72 (GaSnZn)", "r²SCAN": 0.81, "HSE06": 0.61, "DD-PBE0": 0.26, "HISS": 0.14, "HSE06, relaxed": 0.6}, {"member": "cell 2, site 86 (In2Ga)", "r²SCAN": 0.36, "HSE06": 0.2, "DD-PBE0": -0.13, "HISS": -0.12, "HSE06, relaxed": 0.16}, {"member": "cell 3, site 115 (InGaZn2)", "r²SCAN": 1.16, "HSE06": 0.99, "DD-PBE0": 0.64, "HISS": 0.6, "HSE06, relaxed": 0.96}, {"member": "cell 3, site 72 (Sn2Zn)", "r²SCAN": 0.37, "HSE06": 0.04, "DD-PBE0": -0.31, "HISS": -0.53, "HSE06, relaxed": 0.02}, {"member": "cell 3, site 74 (In3Sn)", "r²SCAN": 1.0, "HSE06": 0.8, "DD-PBE0": 0.47, "HISS": 0.53, "HSE06, relaxed": 0.76}, {"member": "cell 3, site 78 (GaSnZn)", "note": "Its defect led to a lower form of the cell.", "r²SCAN": 0.57, "HSE06": 0.52, "DD-PBE0": 0.18, "HISS": 0.24, "HSE06, relaxed": 0.47}, {"member": "cell 4, site 111 (InGa2Zn)", "r²SCAN": 0.76, "HSE06": 0.63, "DD-PBE0": 0.3, "HISS": 0.34}, {"member": "cell 4, site 119 (In2GaZn)", "r²SCAN": 0.79, "HSE06": 0.55, "DD-PBE0": 0.22, "HISS": 0.21, "HSE06, relaxed": 0.52}, {"member": "cell 4, site 139 (In2Sn2)", "r²SCAN": 0.43, "HSE06": 0.03, "DD-PBE0": -0.32, "HISS": -0.51, "HSE06, relaxed": 0.01}, {"member": "cell 4, site 74 (In2GaZn)", "note": "Its trapped form is shallow in r²SCAN.", "r²SCAN": 0.94, "HSE06": 0.79, "DD-PBE0": 0.46, "HISS": 0.53, "HSE06, relaxed": 0.78}, {"member": "cell 5, site 130 (InZn3)", "r²SCAN": 0.26, "HSE06": 0.1, "DD-PBE0": -0.23, "HISS": -0.19, "HSE06, relaxed": 0.06}, {"member": "cell 5, site 68 (InGaSn)", "r²SCAN": 0.53, "HSE06": 0.4, "DD-PBE0": 0.06, "HISS": 0.12, "HSE06, relaxed": 0.36}, {"member": "cell 5, site 90 (InSn2)", "r²SCAN": 1.07, "HSE06": 1.02, "DD-PBE0": 0.7, "HISS": 0.99}, {"member": "cell 5, site 96 (In3Sn)", "note": "Its defect led to a lower form of the cell.", "r²SCAN": 1.07, "HSE06": 0.91, "DD-PBE0": 0.59, "HISS": 0.68, "HSE06, relaxed": 0.87}, {"member": "cell 6, site 137 (In2Sn)", "note": "Its trapped form is shallow in r²SCAN.", "r²SCAN": 0.86, "HSE06": 0.75, "DD-PBE0": 0.42, "HISS": 0.58, "HSE06, relaxed": 0.7}, {"member": "cell 6, site 66 (GaSn2Zn)", "r²SCAN": 0.63, "HSE06": 0.52, "DD-PBE0": 0.19, "HISS": 0.32, "HSE06, relaxed": 0.47}, {"member": "cell 6, site 74 (In2SnZn)", "r²SCAN": 0.43, "HSE06": 0.18, "DD-PBE0": -0.16, "HISS": -0.21, "HSE06, relaxed": 0.14}, {"member": "cell 6, site 81 (InGaZn)", "r²SCAN": 0.91, "HSE06": 0.66, "DD-PBE0": 0.33, "HISS": 0.34, "HSE06, relaxed": 0.61}]}, {"quantity": "the level (+2/0) from the conduction edge with both charges at the chosen site, before any settling elsewhere, in eV", "methods_and_checks": ["Plane-wave PAW DFT, in periodic amorphous cells of 52 to 72 metal atoms that a learned potential quenched and r²SCAN relaxed. r²SCAN found the structures, and the hybrids are single points there. DD-PBE0 has 1/ε∞ of exact exchange, and HISS is a double range-separated hybrid. \"HSE06, relaxed\" is no single point, but has each structure converged again in HSE06. At each charge DFT relaxed starting structures about the site, and for a full shell that stayed there a learned potential proposed more. The lowest form at the site was taken, which needn't be the lowest in the cell. Where hops were searched, it then settled, step by step, into any lower minimum that it reaches with its electrons kept, either over less than 0.2 eV or, if that minimum is no hop away, by a way no higher than its lowest hop. Values are for the settled form unless they say otherwise. A vacancy lies at that O site of the perfect film which is left over when all O are matched to those by the least movement, so it can move while trapped electrons stay on some of the same metals. An ionised one often settles at another site, and its main level then includes that move. Annealing, which wasn't done, would let an ionised one find lower sites and the glass close up further about it, and so raise its levels. Where no other start held two electrons, some moved metals or an O by 1 to 3 Å to make room for them, and how fast such a form arises is unknown. A formation energy has the Fermi level at the conduction edge, counts O from ½O₂ and H from ½H₂ at rest, and has Kumagai and Oba's correction for a charge's images. A level (q/q′) is the Fermi level at which those charges tie. Levels are counted from the same method's conduction edge in the perfect cell, with its atoms at rest, so a negative one is in the gap and a positive one in the band. A site that has no such form, as one that traps nothing, has no value. A random sample of defects was repeated, across some tens of amorphous oxides of In or Sn with various other cations. From each method's conduction edge, 136 levels lay on average 0.53 eV higher in r²SCAN than in the RPA with G₀W₀'s edge, and 0.38 higher in HSE06 (20 and 14% of G₀W₀'s gap). DD-PBE0's and HISS's differed from the RPA's by 2 and 4% of it (root mean squares), though their gaps are 19 and 23% wider. None of those was a one-electron level, or that of a hydroxyl's own search. Shallow forms may ionise in a larger cell. Nothing that this method gives for defects in this film has been checked against measurements. Against six measured amorphous oxides with Sn or Mg, HSE06's gaps were on average 31% too narrow, and HISS's and DD-PBE0's 12 and 15% off (root mean squares). What follows is of the same method in oxides of In, Ga and Zn alone. We found no measured thermodynamic level or formation energy of this defect in an amorphous film, so those and their trends with composition are unchecked. In crystalline ZnO, each method makes the vacancy deep, with no stable +1 charge, as is observed. Its filled level's depth there was 32% (1.0 eV) less than its absorption peak's energy in HSE06, which misses our bar of 0.8 eV, and 9 to 11% less in DD-PBE0 and HISS. With no bar set, 53 neutral vacancies' filled levels in amorphous InGaZnO₄ were compared with the mean optical depths of states in two sorts of transistor, which were put down to vacancies only by comparison with DFT. On average HSE06's were 17 and 31% too shallow, DD-PBE0's 36 and 13% too deep, and HISS's within 15%. HSE06's gap of amorphous InGaZnO₄ is 21% under measured ones, and DD-PBE0's and HISS's are 8 to 9% over."], "members": [{"member": "cell 1, site 104 (InGaZn2)", "r²SCAN": 0.32, "HSE06": 0.16, "DD-PBE0": -0.18, "HISS": -0.19, "HSE06, relaxed": 0.13}, {"member": "cell 1, site 135 (InSn2Zn)", "r²SCAN": 0.65, "HSE06": 0.41, "DD-PBE0": 0.08, "HISS": 0.05, "HSE06, relaxed": 0.39}, {"member": "cell 1, site 73 (In2GaZn)", "r²SCAN": -0.01, "HSE06": -0.13, "DD-PBE0": -0.47, "HISS": -0.4, "HSE06, relaxed": -0.18}, {"member": "cell 1, site 90 (In2Zn)", "r²SCAN": 0.22, "HSE06": 0.05, "DD-PBE0": -0.28, "HISS": -0.27, "HSE06, relaxed": 0.02}, {"member": "cell 2, site 132 (InGaZn2)", "r²SCAN": 0.64, "HSE06": 0.51, "DD-PBE0": 0.18, "HISS": 0.25, "HSE06, relaxed": 0.47}, {"member": "cell 2, site 144 (In3)", "r²SCAN": 0.37, "HSE06": 0.17, "DD-PBE0": -0.17, "HISS": -0.2, "HSE06, relaxed": 0.14}, {"member": "cell 2, site 86 (In2Ga)", "r²SCAN": -0.44, "HSE06": -0.67, "DD-PBE0": -1.01, "HISS": -1.09, "HSE06, relaxed": -0.7}, {"member": "cell 3, site 115 (InGaZn2)", "r²SCAN": 0.72, "HSE06": 0.61, "DD-PBE0": 0.28, "HISS": 0.3, "HSE06, relaxed": 0.57}, {"member": "cell 3, site 72 (Sn2Zn)", "r²SCAN": 0.37, "HSE06": 0.04, "DD-PBE0": -0.31, "HISS": -0.53, "HSE06, relaxed": 0.02}, {"member": "cell 3, site 74 (In3Sn)", "r²SCAN": -0.07, "HSE06": -0.28, "DD-PBE0": -0.62, "HISS": -0.65, "HSE06, relaxed": -0.33}, {"member": "cell 3, site 78 (GaSnZn)", "note": "Its defect led to a lower form of the cell.", "r²SCAN": 0.01, "HSE06": -0.09, "DD-PBE0": -0.43, "HISS": -0.42}, {"member": "cell 4, site 111 (InGa2Zn)", "r²SCAN": 0.53, "HSE06": 0.35, "DD-PBE0": 0.01, "HISS": -0.03, "HSE06, relaxed": 0.33}, {"member": "cell 4, site 119 (In2GaZn)", "r²SCAN": 0.79, "HSE06": 0.55, "DD-PBE0": 0.22, "HISS": 0.21, "HSE06, relaxed": 0.52}, {"member": "cell 4, site 139 (In2Sn2)", "r²SCAN": -0.08, "HSE06": -0.28, "DD-PBE0": -0.61, "HISS": -0.6, "HSE06, relaxed": -0.31}, {"member": "cell 4, site 74 (In2GaZn)", "note": "Its trapped form is shallow in r²SCAN.", "r²SCAN": 0.92, "HSE06": 0.67, "DD-PBE0": 0.34, "HISS": 0.36, "HSE06, relaxed": 0.67}, {"member": "cell 5, site 130 (InZn3)", "r²SCAN": 0.23, "HSE06": 0.09, "DD-PBE0": -0.24, "HISS": -0.2, "HSE06, relaxed": 0.03}, {"member": "cell 5, site 68 (InGaSn)", "r²SCAN": 0.3, "HSE06": 0.17, "DD-PBE0": -0.16, "HISS": -0.08, "HSE06, relaxed": 0.13}, {"member": "cell 5, site 90 (InSn2)", "r²SCAN": 1.08, "HSE06": 1.08, "DD-PBE0": 0.76, "HISS": 1.04, "HSE06, relaxed": 1.0}, {"member": "cell 5, site 96 (In3Sn)", "note": "Its defect led to a lower form of the cell.", "r²SCAN": 0.48, "HSE06": 0.33, "DD-PBE0": 0.0, "HISS": 0.08, "HSE06, relaxed": 0.29}, {"member": "cell 6, site 137 (In2Sn)", "note": "Its trapped form is shallow in r²SCAN.", "r²SCAN": 0.59, "HSE06": 0.41, "DD-PBE0": 0.09, "HISS": 0.16, "HSE06, relaxed": 0.36}, {"member": "cell 6, site 66 (GaSn2Zn)", "r²SCAN": 0.63, "HSE06": 0.52, "DD-PBE0": 0.19, "HISS": 0.32, "HSE06, relaxed": 0.47}, {"member": "cell 6, site 74 (In2SnZn)", "r²SCAN": 0.3, "HSE06": -0.02, "DD-PBE0": -0.36, "HISS": -0.47, "HSE06, relaxed": -0.06}, {"member": "cell 6, site 81 (InGaZn)", "r²SCAN": -0.2, "HSE06": -0.35, "DD-PBE0": -0.68, "HISS": -0.67, "HSE06, relaxed": -0.39}], "agreement": {"margin": 0.05, "all methods": {"on_each_member's_sign": {"agree": 11, "disagree": 7, "too_close_to_tell": 5}, "on_each_pair's_order": {"agree": 213, "disagree": 13, "too_close_to_tell": 27}}, "HSE06 against r²SCAN": {"on_each_member's_sign": {"agree": 18, "disagree": 0, "too_close_to_tell": 5}, "on_each_pair's_order": {"agree": 228, "disagree": 4, "too_close_to_tell": 21}, "mean_difference": -0.176, "mean_absolute_difference_as_percent_of_the_mean_size": 40.7, "mean_absolute_difference_in_changes_between_members_as_percent_of_their_mean_size": 19.0}, "DD-PBE0 against r²SCAN": {"on_each_member's_sign": {"agree": 12, "disagree": 7, "too_close_to_tell": 4}, "on_each_pair's_order": {"agree": 227, "disagree": 5, "too_close_to_tell": 21}, "mean_difference": -0.51, "mean_absolute_difference_as_percent_of_the_mean_size": 117.8, "mean_absolute_difference_in_changes_between_members_as_percent_of_their_mean_size": 19.7}, "HISS against r²SCAN": {"on_each_member's_sign": {"agree": 12, "disagree": 7, "too_close_to_tell": 4}, "on_each_pair's_order": {"agree": 214, "disagree": 13, "too_close_to_tell": 26}, "mean_difference": -0.495, "mean_absolute_difference_as_percent_of_the_mean_size": 114.4, "mean_absolute_difference_in_changes_between_members_as_percent_of_their_mean_size": 40.8}, "HSE06, relaxed against r²SCAN": {"on_each_member's_sign": {"agree": 17, "disagree": 1, "too_close_to_tell": 4}, "on_each_pair's_order": {"agree": 206, "disagree": 3, "too_close_to_tell": 22}, "mean_difference": -0.217, "mean_absolute_difference_as_percent_of_the_mean_size": 48.0, "mean_absolute_difference_in_changes_between_members_as_percent_of_their_mean_size": 16.1}}}, {"quantity": "the formation energy at charge +2, in eV", "methods_and_checks": ["Plane-wave PAW DFT, in periodic amorphous cells of 52 to 72 metal atoms that a learned potential quenched and r²SCAN relaxed. r²SCAN found the structures, and the hybrids are single points there. DD-PBE0 has 1/ε∞ of exact exchange, and HISS is a double range-separated hybrid. \"HSE06, relaxed\" is no single point, but has each structure converged again in HSE06. At each charge DFT relaxed starting structures about the site, and for a full shell that stayed there a learned potential proposed more. The lowest form at the site was taken, which needn't be the lowest in the cell. Where hops were searched, it then settled, step by step, into any lower minimum that it reaches with its electrons kept, either over less than 0.2 eV or, if that minimum is no hop away, by a way no higher than its lowest hop. Values are for the settled form unless they say otherwise. A vacancy lies at that O site of the perfect film which is left over when all O are matched to those by the least movement, so it can move while trapped electrons stay on some of the same metals. An ionised one often settles at another site, and its main level then includes that move. Annealing, which wasn't done, would let an ionised one find lower sites and the glass close up further about it, and so raise its levels. Where no other start held two electrons, some moved metals or an O by 1 to 3 Å to make room for them, and how fast such a form arises is unknown. A formation energy has the Fermi level at the conduction edge, counts O from ½O₂ and H from ½H₂ at rest, and has Kumagai and Oba's correction for a charge's images. A level (q/q′) is the Fermi level at which those charges tie. Levels are counted from the same method's conduction edge in the perfect cell, with its atoms at rest, so a negative one is in the gap and a positive one in the band. A site that has no such form, as one that traps nothing, has no value. A random sample of defects was repeated, across some tens of amorphous oxides of In or Sn with various other cations. From each method's conduction edge, 136 levels lay on average 0.53 eV higher in r²SCAN than in the RPA with G₀W₀'s edge, and 0.38 higher in HSE06 (20 and 14% of G₀W₀'s gap). DD-PBE0's and HISS's differed from the RPA's by 2 and 4% of it (root mean squares), though their gaps are 19 and 23% wider. None of those was a one-electron level, or that of a hydroxyl's own search. Shallow forms may ionise in a larger cell. Nothing that this method gives for defects in this film has been checked against measurements. Against six measured amorphous oxides with Sn or Mg, HSE06's gaps were on average 31% too narrow, and HISS's and DD-PBE0's 12 and 15% off (root mean squares). What follows is of the same method in oxides of In, Ga and Zn alone. We found no measured thermodynamic level or formation energy of this defect in an amorphous film, so those and their trends with composition are unchecked. In crystalline ZnO, each method makes the vacancy deep, with no stable +1 charge, as is observed. Its filled level's depth there was 32% (1.0 eV) less than its absorption peak's energy in HSE06, which misses our bar of 0.8 eV, and 9 to 11% less in DD-PBE0 and HISS. With no bar set, 53 neutral vacancies' filled levels in amorphous InGaZnO₄ were compared with the mean optical depths of states in two sorts of transistor, which were put down to vacancies only by comparison with DFT. On average HSE06's were 17 and 31% too shallow, DD-PBE0's 36 and 13% too deep, and HISS's within 15%. HSE06's gap of amorphous InGaZnO₄ is 21% under measured ones, and DD-PBE0's and HISS's are 8 to 9% over."], "members": [{"member": "cell 1, site 104 (InGaZn2)", "note": "Its own metals are In2Sn.", "r²SCAN": 2.04, "HSE06": 2.23, "DD-PBE0": 2.94, "HISS": 3.45, "HSE06, relaxed": 2.27}, {"member": "cell 1, site 135 (InSn2Zn)", "note": "Its own metals are In3Sn.", "r²SCAN": 2.45, "HSE06": 2.5, "DD-PBE0": 3.2, "HISS": 3.54, "HSE06, relaxed": 2.55}, {"member": "cell 1, site 73 (In2GaZn)", "r²SCAN": 3.98, "HSE06": 4.14, "DD-PBE0": 4.85, "HISS": 5.3, "HSE06, relaxed": 4.21}, {"member": "cell 1, site 90 (In2Zn)", "r²SCAN": 3.2, "HSE06": 3.29, "DD-PBE0": 3.99, "HISS": 4.39, "HSE06, relaxed": 3.35}, {"member": "cell 2, site 132 (InGaZn2)", "r²SCAN": 3.11, "HSE06": 3.17, "DD-PBE0": 3.87, "HISS": 4.19, "HSE06, relaxed": 3.23}, {"member": "cell 2, site 144 (In3)", "r²SCAN": 2.73, "HSE06": 2.85, "DD-PBE0": 3.55, "HISS": 3.9, "HSE06, relaxed": 2.88}, {"member": "cell 2, site 72 (GaSnZn)", "note": "Its own metals are SnZn2.", "r²SCAN": 2.68, "HSE06": 2.9, "DD-PBE0": 3.6, "HISS": 4.07, "HSE06, relaxed": 2.96}, {"member": "cell 2, site 86 (In2Ga)", "r²SCAN": 4.34, "HSE06": 4.54, "DD-PBE0": 5.26, "HISS": 5.81, "HSE06, relaxed": 4.59}, {"member": "cell 3, site 115 (InGaZn2)", "r²SCAN": 2.71, "HSE06": 2.82, "DD-PBE0": 3.52, "HISS": 3.88, "HSE06, relaxed": 2.89}, {"member": "cell 3, site 72 (Sn2Zn)", "r²SCAN": 3.16, "HSE06": 3.56, "DD-PBE0": 4.3, "HISS": 5.11, "HSE06, relaxed": 3.6}, {"member": "cell 3, site 74 (In3Sn)", "note": "Its own metals are In2Zn2.", "r²SCAN": 2.66, "HSE06": 2.95, "DD-PBE0": 3.68, "HISS": 4.29, "HSE06, relaxed": 3.03}, {"member": "cell 3, site 78 (GaSnZn)", "note": "Its defect led to a lower form of the cell.", "r²SCAN": 2.75, "HSE06": 2.91, "DD-PBE0": 3.61, "HISS": 3.96}, {"member": "cell 4, site 111 (InGa2Zn)", "note": "Its own metals are InGaZn.", "r²SCAN": 2.91, "HSE06": 3.05, "DD-PBE0": 3.76, "HISS": 4.15, "HSE06, relaxed": 3.09}, {"member": "cell 4, site 119 (In2GaZn)", "r²SCAN": 2.23, "HSE06": 2.48, "DD-PBE0": 3.2, "HISS": 3.68, "HSE06, relaxed": 2.55}, {"member": "cell 4, site 139 (In2Sn2)", "note": "Its own metals are In2Sn.", "r²SCAN": 2.57, "HSE06": 3.0, "DD-PBE0": 3.73, "HISS": 4.43, "HSE06, relaxed": 3.04}, {"member": "cell 4, site 74 (In2GaZn)", "note": "Its own metals are In3Zn.", "r²SCAN": 1.85, "HSE06": 1.92, "DD-PBE0": 2.63, "HISS": 2.88, "HSE06, relaxed": 1.93}, {"member": "cell 5, site 130 (InZn3)", "note": "Its own metals are SnZn3.", "r²SCAN": 2.09, "HSE06": 2.18, "DD-PBE0": 2.87, "HISS": 3.02, "HSE06, relaxed": 2.27}, {"member": "cell 5, site 68 (InGaSn)", "r²SCAN": 2.59, "HSE06": 2.61, "DD-PBE0": 3.31, "HISS": 3.58, "HSE06, relaxed": 2.69}, {"member": "cell 5, site 90 (InSn2)", "note": "Its own metals are GaZn3.", "r²SCAN": 1.99, "HSE06": 1.96, "DD-PBE0": 2.65, "HISS": 2.6}, {"member": "cell 5, site 96 (In3Sn)", "note": "Its own metals are In2Zn2. Its defect led to a lower form of the cell.", "r²SCAN": 1.04, "HSE06": 1.24, "DD-PBE0": 1.94, "HISS": 2.31, "HSE06, relaxed": 1.33}, {"member": "cell 6, site 137 (In2Sn)", "r²SCAN": 1.93, "HSE06": 2.1, "DD-PBE0": 2.8, "HISS": 3.18, "HSE06, relaxed": 2.2}, {"member": "cell 6, site 66 (GaSn2Zn)", "r²SCAN": 2.59, "HSE06": 2.55, "DD-PBE0": 3.23, "HISS": 3.26, "HSE06, relaxed": 2.65}, {"member": "cell 6, site 74 (In2SnZn)", "note": "Its own metals are In3Zn.", "r²SCAN": 1.95, "HSE06": 2.21, "DD-PBE0": 2.92, "HISS": 3.38, "HSE06, relaxed": 2.28}, {"member": "cell 6, site 81 (InGaZn)", "note": "Its own metals are InGa3.", "r²SCAN": 1.89, "HSE06": 2.17, "DD-PBE0": 2.88, "HISS": 3.33, "HSE06, relaxed": 2.29}], "agreement": {"margin": 0.05, "all methods": {"on_each_member's_sign": {"agree": 24, "disagree": 0}, "on_each_pair's_order": {"agree": 227, "disagree": 25, "too_close_to_tell": 24}}, "HSE06 against r²SCAN": {"on_each_member's_sign": {"agree": 24, "disagree": 0}, "on_each_pair's_order": {"agree": 240, "disagree": 7, "too_close_to_tell": 29}, "mean_difference": 0.162, "mean_absolute_difference_as_percent_of_the_mean_size": 6.6, "mean_absolute_difference_in_changes_between_members_as_percent_of_their_mean_size": 17.6}, "DD-PBE0 against r²SCAN": {"on_each_member's_sign": {"agree": 24, "disagree": 0}, "on_each_pair's_order": {"agree": 239, "disagree": 8, "too_close_to_tell": 29}, "mean_difference": 0.869, "mean_absolute_difference_as_percent_of_the_mean_size": 33.9, "mean_absolute_difference_in_changes_between_members_as_percent_of_their_mean_size": 19.3}, "HISS against r²SCAN": {"on_each_member's_sign": {"agree": 24, "disagree": 0}, "on_each_pair's_order": {"agree": 229, "disagree": 25, "too_close_to_tell": 22}, "mean_difference": 1.26, "mean_absolute_difference_as_percent_of_the_mean_size": 49.2, "mean_absolute_difference_in_changes_between_members_as_percent_of_their_mean_size": 45.1}, "HSE06, relaxed against r²SCAN": {"on_each_member's_sign": {"agree": 22, "disagree": 0}, "on_each_pair's_order": {"agree": 205, "disagree": 4, "too_close_to_tell": 22}, "mean_difference": 0.235, "mean_absolute_difference_as_percent_of_the_mean_size": 9.1, "mean_absolute_difference_in_changes_between_members_as_percent_of_their_mean_size": 17.1}}}, {"quantity": "the formation energy at charge 0, in eV", "methods_and_checks": ["Plane-wave PAW DFT, in periodic amorphous cells of 52 to 72 metal atoms that a learned potential quenched and r²SCAN relaxed. r²SCAN found the structures, and the hybrids are single points there. DD-PBE0 has 1/ε∞ of exact exchange, and HISS is a double range-separated hybrid. \"HSE06, relaxed\" is no single point, but has each structure converged again in HSE06. At each charge DFT relaxed starting structures about the site, and for a full shell that stayed there a learned potential proposed more. The lowest form at the site was taken, which needn't be the lowest in the cell. Where hops were searched, it then settled, step by step, into any lower minimum that it reaches with its electrons kept, either over less than 0.2 eV or, if that minimum is no hop away, by a way no higher than its lowest hop. Values are for the settled form unless they say otherwise. A vacancy lies at that O site of the perfect film which is left over when all O are matched to those by the least movement, so it can move while trapped electrons stay on some of the same metals. An ionised one often settles at another site, and its main level then includes that move. Annealing, which wasn't done, would let an ionised one find lower sites and the glass close up further about it, and so raise its levels. Where no other start held two electrons, some moved metals or an O by 1 to 3 Å to make room for them, and how fast such a form arises is unknown. A formation energy has the Fermi level at the conduction edge, counts O from ½O₂ and H from ½H₂ at rest, and has Kumagai and Oba's correction for a charge's images. A level (q/q′) is the Fermi level at which those charges tie. Levels are counted from the same method's conduction edge in the perfect cell, with its atoms at rest, so a negative one is in the gap and a positive one in the band. A site that has no such form, as one that traps nothing, has no value. A random sample of defects was repeated, across some tens of amorphous oxides of In or Sn with various other cations. From each method's conduction edge, 136 levels lay on average 0.53 eV higher in r²SCAN than in the RPA with G₀W₀'s edge, and 0.38 higher in HSE06 (20 and 14% of G₀W₀'s gap). DD-PBE0's and HISS's differed from the RPA's by 2 and 4% of it (root mean squares), though their gaps are 19 and 23% wider. None of those was a one-electron level, or that of a hydroxyl's own search. Shallow forms may ionise in a larger cell. Nothing that this method gives for defects in this film has been checked against measurements. Against six measured amorphous oxides with Sn or Mg, HSE06's gaps were on average 31% too narrow, and HISS's and DD-PBE0's 12 and 15% off (root mean squares). What follows is of the same method in oxides of In, Ga and Zn alone. We found no measured thermodynamic level or formation energy of this defect in an amorphous film, so those and their trends with composition are unchecked. In crystalline ZnO, each method makes the vacancy deep, with no stable +1 charge, as is observed. Its filled level's depth there was 32% (1.0 eV) less than its absorption peak's energy in HSE06, which misses our bar of 0.8 eV, and 9 to 11% less in DD-PBE0 and HISS. With no bar set, 53 neutral vacancies' filled levels in amorphous InGaZnO₄ were compared with the mean optical depths of states in two sorts of transistor, which were put down to vacancies only by comparison with DFT. On average HSE06's were 17 and 31% too shallow, DD-PBE0's 36 and 13% too deep, and HISS's within 15%. HSE06's gap of amorphous InGaZnO₄ is 21% under measured ones, and DD-PBE0's and HISS's are 8 to 9% over."], "members": [{"member": "cell 1, site 104 (InGaZn2)", "r²SCAN": 3.95, "HSE06": 3.8, "DD-PBE0": 3.84, "HISS": 4.28, "HSE06, relaxed": 3.8}, {"member": "cell 1, site 135 (InSn2Zn)", "r²SCAN": 4.23, "HSE06": 3.9, "DD-PBE0": 3.93, "HISS": 4.32, "HSE06, relaxed": 3.88}, {"member": "cell 1, site 73 (In2GaZn)", "r²SCAN": 3.96, "HSE06": 3.88, "DD-PBE0": 3.92, "HISS": 4.5, "HSE06, relaxed": 3.86}, {"member": "cell 1, site 90 (In2Zn)", "r²SCAN": 3.64, "HSE06": 3.4, "DD-PBE0": 3.43, "HISS": 3.85, "HSE06, relaxed": 3.38}, {"member": "cell 2, site 132 (InGaZn2)", "r²SCAN": 4.38, "HSE06": 4.18, "DD-PBE0": 4.23, "HISS": 4.7, "HSE06, relaxed": 4.17}, {"member": "cell 2, site 144 (In3)", "r²SCAN": 3.46, "HSE06": 3.18, "DD-PBE0": 3.21, "HISS": 3.5, "HSE06, relaxed": 3.16}, {"member": "cell 2, site 72 (GaSnZn)", "r²SCAN": 3.58, "HSE06": 3.45, "DD-PBE0": 3.48, "HISS": 3.91, "HSE06, relaxed": 3.45}, {"member": "cell 2, site 86 (In2Ga)", "r²SCAN": 3.47, "HSE06": 3.2, "DD-PBE0": 3.23, "HISS": 3.62, "HSE06, relaxed": 3.19}, {"member": "cell 3, site 115 (InGaZn2)", "r²SCAN": 4.15, "HSE06": 4.05, "DD-PBE0": 4.08, "HISS": 4.48, "HSE06, relaxed": 4.03}, {"member": "cell 3, site 72 (Sn2Zn)", "r²SCAN": 3.9, "HSE06": 3.65, "DD-PBE0": 3.68, "HISS": 4.04, "HSE06, relaxed": 3.63}, {"member": "cell 3, site 74 (In3Sn)", "r²SCAN": 3.84, "HSE06": 3.64, "DD-PBE0": 3.69, "HISS": 4.25, "HSE06, relaxed": 3.64}, {"member": "cell 3, site 78 (GaSnZn)", "note": "Its defect led to a lower form of the cell.", "r²SCAN": 2.77, "HSE06": 2.73, "DD-PBE0": 2.75, "HISS": 3.12, "HSE06, relaxed": 2.69}, {"member": "cell 4, site 111 (InGa2Zn)", "r²SCAN": 4.27, "HSE06": 4.09, "DD-PBE0": 4.12, "HISS": 4.54, "HSE06, relaxed": 4.08}, {"member": "cell 4, site 119 (In2GaZn)", "r²SCAN": 3.8, "HSE06": 3.59, "DD-PBE0": 3.63, "HISS": 4.1, "HSE06, relaxed": 3.59}, {"member": "cell 4, site 139 (In2Sn2)", "r²SCAN": 3.94, "HSE06": 3.6, "DD-PBE0": 3.62, "HISS": 3.84, "HSE06, relaxed": 3.58}, {"member": "cell 4, site 74 (In2GaZn)", "note": "Its trapped form is shallow in r²SCAN.", "r²SCAN": 3.73, "HSE06": 3.5, "DD-PBE0": 3.54, "HISS": 3.94, "HSE06, relaxed": 3.49}, {"member": "cell 5, site 130 (InZn3)", "r²SCAN": 3.55, "HSE06": 3.39, "DD-PBE0": 3.41, "HISS": 3.74, "HSE06, relaxed": 3.38}, {"member": "cell 5, site 68 (InGaSn)", "r²SCAN": 3.18, "HSE06": 2.94, "DD-PBE0": 2.98, "HISS": 3.41, "HSE06, relaxed": 2.95}, {"member": "cell 5, site 90 (InSn2)", "r²SCAN": 4.13, "HSE06": 3.99, "DD-PBE0": 4.04, "HISS": 4.58, "HSE06, relaxed": 3.99}, {"member": "cell 5, site 96 (In3Sn)", "note": "Its defect led to a lower form of the cell.", "r²SCAN": 3.19, "HSE06": 3.06, "DD-PBE0": 3.11, "HISS": 3.67, "HSE06, relaxed": 3.07}, {"member": "cell 6, site 137 (In2Sn)", "note": "Its trapped form is shallow in r²SCAN.", "r²SCAN": 3.11, "HSE06": 2.92, "DD-PBE0": 2.97, "HISS": 3.49, "HSE06, relaxed": 2.93}, {"member": "cell 6, site 66 (GaSn2Zn)", "r²SCAN": 3.86, "HSE06": 3.58, "DD-PBE0": 3.61, "HISS": 3.91, "HSE06, relaxed": 3.59}, {"member": "cell 6, site 74 (In2SnZn)", "r²SCAN": 2.82, "HSE06": 2.56, "DD-PBE0": 2.59, "HISS": 2.97, "HSE06, relaxed": 2.55}, {"member": "cell 6, site 81 (InGaZn)", "r²SCAN": 3.27, "HSE06": 3.08, "DD-PBE0": 3.1, "HISS": 3.43, "HSE06, relaxed": 3.09}], "agreement": {"margin": 0.05, "all methods": {"on_each_member's_sign": {"agree": 24, "disagree": 0}, "on_each_pair's_order": {"agree": 232, "disagree": 17, "too_close_to_tell": 27}}, "HSE06 against r²SCAN": {"on_each_member's_sign": {"agree": 24, "disagree": 0}, "on_each_pair's_order": {"agree": 248, "disagree": 2, "too_close_to_tell": 26}, "mean_difference": -0.201, "mean_absolute_difference_as_percent_of_the_mean_size": 5.5, "mean_absolute_difference_in_changes_between_members_as_percent_of_their_mean_size": 17.0}, "DD-PBE0 against r²SCAN": {"on_each_member's_sign": {"agree": 24, "disagree": 0}, "on_each_pair's_order": {"agree": 248, "disagree": 3, "too_close_to_tell": 25}, "mean_difference": -0.166, "mean_absolute_difference_as_percent_of_the_mean_size": 4.5, "mean_absolute_difference_in_changes_between_members_as_percent_of_their_mean_size": 17.7}, "HISS against r²SCAN": {"on_each_member's_sign": {"agree": 24, "disagree": 0}, "on_each_pair's_order": {"agree": 234, "disagree": 16, "too_close_to_tell": 26}, "mean_difference": 0.25, "mean_absolute_difference_as_percent_of_the_mean_size": 7.0, "mean_absolute_difference_in_changes_between_members_as_percent_of_their_mean_size": 34.1}, "HSE06, relaxed against r²SCAN": {"on_each_member's_sign": {"agree": 24, "disagree": 0}, "on_each_pair's_order": {"agree": 247, "disagree": 4, "too_close_to_tell": 25}, "mean_difference": -0.209, "mean_absolute_difference_as_percent_of_the_mean_size": 5.7, "mean_absolute_difference_in_changes_between_members_as_percent_of_their_mean_size": 17.2}}}, {"quantity": "the barrier of the lowest hop found at charge +2 (the vacancy moves), in eV", "methods_and_checks": ["Plane-wave PAW DFT, in periodic amorphous cells of 52 to 72 metal atoms that a learned potential quenched and r²SCAN relaxed. r²SCAN found the structures, and the hybrids are single points there. DD-PBE0 has 1/ε∞ of exact exchange, and HISS is a double range-separated hybrid. \"HSE06, relaxed\" is no single point, but has each structure converged again in HSE06. At each charge DFT relaxed starting structures about the site, and for a full shell that stayed there a learned potential proposed more. The lowest form at the site was taken, which needn't be the lowest in the cell. Where hops were searched, it then settled, step by step, into any lower minimum that it reaches with its electrons kept, either over less than 0.2 eV or, if that minimum is no hop away, by a way no higher than its lowest hop. Values are for the settled form unless they say otherwise. A vacancy lies at that O site of the perfect film which is left over when all O are matched to those by the least movement, so it can move while trapped electrons stay on some of the same metals. An ionised one often settles at another site, and its main level then includes that move. Annealing, which wasn't done, would let an ionised one find lower sites and the glass close up further about it, and so raise its levels. Where no other start held two electrons, some moved metals or an O by 1 to 3 Å to make room for them, and how fast such a form arises is unknown. A hop moves an O or H by over 1.5 Å to another site, or changes what an H is bonded to. It keeps any trapped electrons at every minimum and saddle on its way, and in r²SCAN has a barrier back of at least 0.15 eV. Its barrier is r²SCAN's highest saddle over the start, with no zero-point energy or correction for images. Where it has several, those within 0.1 eV of that one were tested too, and some lower ones, as where its prefactor is large. Its rate adds the waiting time over any of them that lengthens the wait by a quarter or more in some method. An untested one may still be the slowest. A rate is along that one way, and counts no time in any minimum but the start. A hop's end may fall further. A single hop may be undone, so these aren't the activation energies of diffusion. A hop is a site's lowest of its sort in r²SCAN, even where the defect would sooner ionise. A site has no value where none of that sort was converged, and may have none where its search suggests a lower one, so those that have one needn't be typical. Nor has it one in a method in which the hop is shallow, with a filled level at its start or a counted saddle over the conduction edge or within 0.3 eV of it. A random sample of defects was repeated, across some tens of amorphous oxides of In or Sn with various other cations. Against the RPA at the same structures, 227 barriers differed by 14% of their mean in r²SCAN, 8% in HSE06, 7% in DD-PBE0 and 18% in HISS (root mean squares). On average r²SCAN's were 7% lower, and HISS's 7% higher. The following tests are of the same methods in amorphous In–Ga–Zn oxides, and not in this film. Converged again in cells eight times as large, in r²SCAN at the lower cutoff, 61 barriers moved by 0.10 eV (root mean square; 12% of their mean), and most where the defect rearranges the film widely. Nine more had saddles whose filled level lay over r²SCAN's conduction edge or within 0.3 eV of it, and at least four of those ionised. Even with their electrons kept at the defect, the nine fell by 25% on average (17% in HSE06 at those structures), and two by over 75%. Nothing that this method gives for defects in this film has been checked against measurements. Against six measured amorphous oxides with Sn or Mg, HSE06's gaps were on average 31% too narrow, and HISS's and DD-PBE0's 12 and 15% off (root mean squares). What follows is of the same method in oxides of In, Ga and Zn alone. We found no measured barrier or rate that is known to be this defect's, so these values are unchecked. Models of films' anneals and transistors' drift that were built on like calculations have missed their tests against measurements."], "members": [{"member": "cell 1, site 104 (InGaZn2)", "note": "Its own metals are In2Sn.", "r²SCAN": 0.24, "HSE06": 0.17, "DD-PBE0": 0.16, "HISS": 0.03, "HSE06, relaxed": 0.17}, {"member": "cell 1, site 135 (InSn2Zn)", "note": "Its own metals are In3Sn.", "r²SCAN": 1.08, "HSE06": 1.08, "DD-PBE0": 1.08, "HISS": 1.04, "HSE06, relaxed": 1.09}, {"member": "cell 1, site 73 (In2GaZn)", "r²SCAN": 0.43, "HSE06": 0.46, "DD-PBE0": 0.47, "HISS": 0.65, "HSE06, relaxed": 0.47}, {"member": "cell 1, site 90 (In2Zn)", "r²SCAN": 0.49, "HSE06": 0.5, "DD-PBE0": 0.5, "HISS": 0.51, "HSE06, relaxed": 0.49}, {"member": "cell 2, site 132 (InGaZn2)", "r²SCAN": 0.41, "HSE06": 0.34, "DD-PBE0": 0.34, "HISS": 0.34, "HSE06, relaxed": 0.33}, {"member": "cell 2, site 144 (In3)", "r²SCAN": 0.74, "HSE06": 0.72, "DD-PBE0": 0.72, "HISS": 0.7, "HSE06, relaxed": 0.75}, {"member": "cell 2, site 72 (GaSnZn)", "note": "Its own metals are SnZn2.", "r²SCAN": 0.65, "HSE06": 0.65, "DD-PBE0": 0.66, "HISS": 0.8, "HSE06, relaxed": 0.65}, {"member": "cell 2, site 86 (In2Ga)", "r²SCAN": 0.27, "HSE06": 0.22, "DD-PBE0": 0.21, "HISS": 0.13, "HSE06, relaxed": 0.21}, {"member": "cell 3, site 115 (InGaZn2)", "r²SCAN": 0.78, "HSE06": 0.82, "DD-PBE0": 0.82, "HISS": 0.86, "HSE06, relaxed": 0.82}, {"member": "cell 3, site 72 (Sn2Zn)", "r²SCAN": 0.47, "HSE06": 0.37, "DD-PBE0": 0.36, "HISS": 0.21, "HSE06, relaxed": 0.39}, {"member": "cell 3, site 74 (In3Sn)", "note": "Its own metals are In2Zn2.", "r²SCAN": 0.79, "HSE06": 0.76, "DD-PBE0": 0.77, "HISS": 0.76, "HSE06, relaxed": 0.78}, {"member": "cell 3, site 78 (GaSnZn)", "note": "Its defect led to a lower form of the cell.", "r²SCAN": 0.32, "HSE06": 0.32, "DD-PBE0": 0.32, "HISS": 0.33}, {"member": "cell 4, site 111 (InGa2Zn)", "note": "Its own metals are InGaZn.", "r²SCAN": 0.38, "HSE06": 0.41, "DD-PBE0": 0.42, "HISS": 0.53, "HSE06, relaxed": 0.43}, {"member": "cell 4, site 119 (In2GaZn)", "r²SCAN": 0.58, "HSE06": 0.51, "DD-PBE0": 0.51, "HISS": 0.42, "HSE06, relaxed": 0.48}, {"member": "cell 4, site 139 (In2Sn2)", "note": "Its own metals are In2Sn.", "r²SCAN": 0.48, "HSE06": 0.48, "DD-PBE0": 0.48, "HISS": 0.48, "HSE06, relaxed": 0.46}, {"member": "cell 4, site 74 (In2GaZn)", "note": "Its own metals are In3Zn.", "r²SCAN": 0.76, "HSE06": 0.87, "DD-PBE0": 0.87, "HSE06, relaxed": 0.86}, {"member": "cell 5, site 130 (InZn3)", "note": "Its own metals are SnZn3.", "r²SCAN": 0.44, "HSE06": 0.39, "DD-PBE0": 0.39, "HISS": 0.4, "HSE06, relaxed": 0.38}, {"member": "cell 5, site 68 (InGaSn)", "r²SCAN": 0.64, "HSE06": 0.78, "DD-PBE0": 0.79, "HISS": 0.9, "HSE06, relaxed": 0.77}, {"member": "cell 5, site 90 (InSn2)", "note": "Its own metals are GaZn3.", "r²SCAN": 0.25, "HSE06": 0.14, "DD-PBE0": 0.13, "HISS": 0.03}, {"member": "cell 5, site 96 (In3Sn)", "note": "Its own metals are In2Zn2. Its defect led to a lower form of the cell.", "r²SCAN": 1.77, "HSE06": 1.68, "DD-PBE0": 1.67, "HISS": 1.49, "HSE06, relaxed": 1.68}, {"member": "cell 6, site 137 (In2Sn)", "r²SCAN": 0.22, "HSE06": 0.22, "DD-PBE0": 0.23, "HISS": 0.28, "HSE06, relaxed": 0.21}, {"member": "cell 6, site 66 (GaSn2Zn)", "r²SCAN": 0.48, "HSE06": 0.58, "DD-PBE0": 0.59, "HISS": 0.73, "HSE06, relaxed": 0.56}, {"member": "cell 6, site 74 (In2SnZn)", "note": "Its own metals are In3Zn.", "r²SCAN": 0.51, "HSE06": 0.47, "DD-PBE0": 0.47, "HISS": 0.43, "HSE06, relaxed": 0.48}, {"member": "cell 6, site 81 (InGaZn)", "note": "Its own metals are InGa3.", "r²SCAN": 0.38, "HSE06": 0.43, "DD-PBE0": 0.43, "HISS": 0.44, "HSE06, relaxed": 0.43}]}, {"quantity": "the barrier of the lowest hop found at charge 0 (the vacancy moves), in eV", "methods_and_checks": ["Plane-wave PAW DFT, in periodic amorphous cells of 52 to 72 metal atoms that a learned potential quenched and r²SCAN relaxed. r²SCAN found the structures, and the hybrids are single points there. DD-PBE0 has 1/ε∞ of exact exchange, and HISS is a double range-separated hybrid. \"HSE06, relaxed\" is no single point, but has each structure converged again in HSE06. At each charge DFT relaxed starting structures about the site, and for a full shell that stayed there a learned potential proposed more. The lowest form at the site was taken, which needn't be the lowest in the cell. Where hops were searched, it then settled, step by step, into any lower minimum that it reaches with its electrons kept, either over less than 0.2 eV or, if that minimum is no hop away, by a way no higher than its lowest hop. Values are for the settled form unless they say otherwise. A vacancy lies at that O site of the perfect film which is left over when all O are matched to those by the least movement, so it can move while trapped electrons stay on some of the same metals. An ionised one often settles at another site, and its main level then includes that move. Annealing, which wasn't done, would let an ionised one find lower sites and the glass close up further about it, and so raise its levels. Where no other start held two electrons, some moved metals or an O by 1 to 3 Å to make room for them, and how fast such a form arises is unknown. A hop moves an O or H by over 1.5 Å to another site, or changes what an H is bonded to. It keeps any trapped electrons at every minimum and saddle on its way, and in r²SCAN has a barrier back of at least 0.15 eV. Its barrier is r²SCAN's highest saddle over the start, with no zero-point energy or correction for images. Where it has several, those within 0.1 eV of that one were tested too, and some lower ones, as where its prefactor is large. Its rate adds the waiting time over any of them that lengthens the wait by a quarter or more in some method. An untested one may still be the slowest. A rate is along that one way, and counts no time in any minimum but the start. A hop's end may fall further. A single hop may be undone, so these aren't the activation energies of diffusion. A hop is a site's lowest of its sort in r²SCAN, even where the defect would sooner ionise. A site has no value where none of that sort was converged, and may have none where its search suggests a lower one, so those that have one needn't be typical. Nor has it one in a method in which the hop is shallow, with a filled level at its start or a counted saddle over the conduction edge or within 0.3 eV of it. A random sample of defects was repeated, across some tens of amorphous oxides of In or Sn with various other cations. Against the RPA at the same structures, 227 barriers differed by 14% of their mean in r²SCAN, 8% in HSE06, 7% in DD-PBE0 and 18% in HISS (root mean squares). On average r²SCAN's were 7% lower, and HISS's 7% higher. The following tests are of the same methods in amorphous In–Ga–Zn oxides, and not in this film. Converged again in cells eight times as large, in r²SCAN at the lower cutoff, 61 barriers moved by 0.10 eV (root mean square; 12% of their mean), and most where the defect rearranges the film widely. Nine more had saddles whose filled level lay over r²SCAN's conduction edge or within 0.3 eV of it, and at least four of those ionised. Even with their electrons kept at the defect, the nine fell by 25% on average (17% in HSE06 at those structures), and two by over 75%. Nothing that this method gives for defects in this film has been checked against measurements. Against six measured amorphous oxides with Sn or Mg, HSE06's gaps were on average 31% too narrow, and HISS's and DD-PBE0's 12 and 15% off (root mean squares). What follows is of the same method in oxides of In, Ga and Zn alone. We found no measured barrier or rate that is known to be this defect's, so these values are unchecked. Models of films' anneals and transistors' drift that were built on like calculations have missed their tests against measurements."], "members": [{"member": "cell 1, site 90 (In2Zn)", "note": "In r²SCAN it would probably ionise first.", "HSE06": 2.36, "DD-PBE0": 2.38, "HISS": 2.56, "HSE06, relaxed": 2.35}, {"member": "cell 2, site 144 (In3)", "note": "In r²SCAN it would probably ionise first.", "HSE06": 2.69, "DD-PBE0": 2.74, "HISS": 3.14, "HSE06, relaxed": 2.7}, {"member": "cell 2, site 72 (GaSnZn)", "note": "In r²SCAN it would probably ionise first.", "DD-PBE0": 2.16, "HISS": 2.69}, {"member": "cell 2, site 86 (In2Ga)", "note": "In r²SCAN it would probably ionise first.", "DD-PBE0": 1.85}, {"member": "cell 3, site 115 (InGaZn2)", "note": "In r²SCAN it would probably ionise first.", "r²SCAN": 0.8, "HSE06": 0.84, "DD-PBE0": 0.86, "HISS": 1.01, "HSE06, relaxed": 0.86}, {"member": "cell 3, site 78 (GaSnZn)", "note": "Its defect led to a lower form of the cell. In r²SCAN it would probably ionise first.", "DD-PBE0": 1.84}, {"member": "cell 4, site 111 (InGa2Zn)", "note": "In r²SCAN it would probably ionise first.", "HSE06": 2.54, "DD-PBE0": 2.57, "HISS": 2.81}, {"member": "cell 4, site 139 (In2Sn2)", "HSE06": 0.91, "DD-PBE0": 0.94, "HISS": 1.25, "HSE06, relaxed": 0.91}, {"member": "cell 5, site 130 (InZn3)", "note": "In r²SCAN it would probably ionise first.", "DD-PBE0": 1.62}, {"member": "cell 5, site 68 (InGaSn)", "note": "In r²SCAN it would probably ionise first.", "DD-PBE0": 3.75, "HISS": 4.21}, {"member": "cell 6, site 81 (InGaZn)", "note": "In r²SCAN it would probably ionise first.", "r²SCAN": 1.2, "HSE06": 1.29, "DD-PBE0": 1.3, "HISS": 1.44, "HSE06, relaxed": 1.28}], "agreement": {"margin": 0.05, "all methods": {"on_each_member's_sign": {"agree": 8, "disagree": 0}, "on_each_pair's_order": {"agree": 26, "disagree": 1, "too_close_to_tell": 1}}, "HISS against DD-PBE0": {"on_each_member's_sign": {"agree": 8, "disagree": 0}, "on_each_pair's_order": {"agree": 27, "disagree": 1}, "mean_difference": 0.301, "mean_absolute_difference_as_percent_of_the_mean_size": 14.4, "mean_absolute_difference_in_changes_between_members_as_percent_of_their_mean_size": 15.1}, "HSE06 against DD-PBE0": {"on_each_member's_sign": {"agree": 6, "disagree": 0}, "on_each_pair's_order": {"agree": 15, "disagree": 0}, "mean_difference": -0.0267, "mean_absolute_difference_as_percent_of_the_mean_size": 1.5, "mean_absolute_difference_in_changes_between_members_as_percent_of_their_mean_size": 1.6}, "HSE06, relaxed against DD-PBE0": {"on_each_member's_sign": {"agree": 5, "disagree": 0}, "on_each_pair's_order": {"agree": 9, "disagree": 0, "too_close_to_tell": 1}, "mean_difference": -0.024, "mean_absolute_difference_as_percent_of_the_mean_size": 1.5, "mean_absolute_difference_in_changes_between_members_as_percent_of_their_mean_size": 1.7}, "r²SCAN against DD-PBE0": {"on_each_member's_sign": {"agree": 2, "disagree": 0}, "on_each_pair's_order": {"agree": 1, "disagree": 0}, "mean_difference": -0.08, "mean_absolute_difference_as_percent_of_the_mean_size": 7.4, "mean_absolute_difference_in_changes_between_members_as_percent_of_their_mean_size": 9.1}}}]}